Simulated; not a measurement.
{"material": "P-3m1 Mg(OH)₂(0001) on Fm-3m TiN(100)", "what": "A dielectric film's permittivity, and the inverse capacitance of its ideal interface, calculated in r²SCAN+rVV10", "check_against_measurements": "The interface capacitance from this method failed its check against measurements, so it is only an ideal, abrupt interface's and shouldn't be taken for a real device's. On six measured capacitors it did worse than guessing, being about 60 m²/F too low for two of amorphous Al₂O₃, for which sapphire stood in, and from 7 too low to 9 too high for the others. The permittivities were far better than guessing, but also missed the bars that were set beforehand: the static one through a few crystals with soft modes, and the electronic one narrowly.", "cell": {"method": "Both lattices are from r²SCAN+rVV10 in VASP, and the electrode is strained to fit the film. This is the pair's smallest fit, whose faces needn't be those that would grow. The learned potential PET-MAD, with D3's dispersion, relaxed 32 placings and chose the endings and how the two lie. r²SCAN+rVV10 in our DFT code then relaxed the stack to 0.01 eV/Å, within any symmetry that it nearly had, and with the electrode's last 3 Å held where that potential left it. The DFT runs have no spin. It wasn't searched for unstable modes, and nothing tests whether the two would react.", "film": {"bulk_lattice_lengths_A": [3.12, 3.12, 4.574], "atoms": 200, "thickness_between_outer_atoms_A": 22.4, "plane_at_the_interface_before_relaxing": "8 H"}, "electrode": {"bulk_lattice_lengths_A": [4.233, 4.233, 4.233], "atoms": 70, "thickness_between_outer_atoms_A": 8.4, "plane_at_the_interface_before_relaxing": "7 Ti and 7 N", "strain_in_the_plane": "+4.2% and +3.2%"}, "shortest_distance_across": "1.83 Å, from the electrode's N to the film's H"}, "definitions": "The permittivity is along the film's normal. For a film of thickness t, 1/C per area is t/(ε ε₀) plus this one interface's inverse capacitance, and a capacitor's other interface adds its own. t counts from where the film would begin if all its atoms had the density of its middle, and each Å by which that plane is moved into the film adds 11.29/ε m²/F. A negative value only means that the film acts thinner than t. The added oxide thickness is the same quantity in Å of SiO₂. The electrode's imperfect screening is included. A small part of that, the Fermi level's rise within its bands, was worked out from its levels outside the program. Here t counts from 1.31 Å above the electrode's highest atom. Our DFT code's own output counts t from the input's dielectric_boundary, midway between the two sides, and lacks that small part, so it prints another value.", "with_relaxed_ions": {"method": "r²SCAN+rVV10, on 8×2 k-points with 0.15 eV of Gaussian smearing. A charged sheet over the film draws in 3×10¹² holes per cm², and the values come from a straight line through the potential's change in the film. The ions relax in its field, at 0 K, with the film free along its normal and in shear but clamped in its plane. Constant forces cancel those that the first relaxation left. Electrons were tried first, with frozen ions, and gave no value.", "program": "Our DFT code (PAW, 500 eV)", "known_error": "The permittivity was a median of 4% from measurements at room temperature, on 39 crystals, but four of the five measured above 30 came out 18 to 110% too high. The inverse capacitance failed its check, and in trials on about 40 stacks a thicker film, a tighter relaxation or an electrode's finer k-mesh moved it by up to 0.8 m²/F, but for one that then fell into another structure.", "warnings": ["Some of these results are doubtful; see the notes after them."], "errors_from_the_lines_bend_and_any_leak_alone": {"permittivity": 0.003, "inverse_capacitance_m2_per_F": 0.02}, "static_permittivity": 4.05, "inverse_interface_capacitance_m2_per_F": -4.1, "added_oxide_thickness_A": -1.4, "notes_on_the_results": {"warnings": ["Relaxing the ions changes the inverse capacitance by 7 m²/F. So large a step can come from a soft shift of the whole film, which depends on this cell's own bonding."]}}, "with_frozen_ions": {"method": "r²SCAN+rVV10, on 8×2 k-points with 0.15 eV of Gaussian smearing. A charged sheet over the film draws in 3×10¹² holes per cm², and the values come from a straight line through the potential's change in the film. The ions are frozen. Electrons were tried first, with frozen ions, and gave no value.", "program": "Our DFT code (PAW, 500 eV)", "known_error": "The permittivity was 5% too high on average, against 36 measured crystals. This inverse capacitance wasn't compared with measurements. A k-mesh twice as fine moved it by up to 0.3 m²/F on ten electrodes. VASP repeated it within 0.5 on five of the six stacks that had a value in both codes.", "errors_from_the_lines_bend_and_any_leak_alone": {"permittivity": 0.0006, "inverse_capacitance_m2_per_F": 0.01}, "electronic_permittivity": 2.55, "inverse_interface_capacitance_m2_per_F": 3.0, "added_oxide_thickness_A": 1.0}, "bulk_crystal": {"method": "The dielectric response of the film's bulk crystal in r²SCAN+rVV10, along the film's normal, at 0 K and in a fixed cell", "program": "our DFT code", "known_error": "Against measurements, the electronic value was 5% too high on average (41 crystals). The static one was a median of 5% off (43), but up to 60% too high where a mode is soft, and over three times too high in rutile.", "pressure_at_this_lattice_GPa": 1.1, "static_permittivity": 4.1, "electronic_permittivity": 2.56}, "structure": {"about": "As relaxed above. The first 200 atoms are the film's.", "cell_in_the_plane_A": [[3.12, 0.0], [0.0, 21.614]], "symbols": "H O Mg O H H O Mg O H H O Mg O H H O Mg O H H O Mg O H H O Mg O H H O Mg O H H O Mg O H H O Mg O H H O Mg O H H O Mg O H H O Mg O H H O Mg O H H O Mg O H H O Mg O H H O Mg O H H O Mg O H H O Mg O H H O Mg O H H O Mg O H H O Mg O H H O Mg O H H O Mg O H H O Mg O H H O Mg O H H O Mg O H H O Mg O H H O Mg O H H O Mg O H H O Mg O H H O Mg O H H O Mg O H H O Mg O H H O Mg O H H O Mg O H H O Mg O H H O Mg O H H O Mg O H H O Mg O H H O Mg O H Ti N Ti N Ti N Ti N Ti N Ti N Ti N Ti N Ti N Ti N Ti N Ti N Ti N Ti N Ti N Ti N Ti N Ti N Ti N Ti N Ti N Ti N Ti N Ti N Ti N Ti N Ti N Ti N Ti N Ti N Ti N Ti N Ti N Ti N Ti N", "positions_A": "1.55 0.86 38.51; 1.55 0.85 37.55; -0.01 21.57 36.52; -0.01 1.75 35.48; -0.01 1.75 34.52; 1.55 0.86 33.89; 1.55 0.86 32.93; -0.01 -0.05 31.89; -0.01 1.75 30.85; -0.01 1.75 29.89; 1.55 0.86 29.27; 1.55 0.86 28.31; -0.01 -0.05 27.27; -0.01 1.75 26.22; -0.01 1.75 25.26; 1.55 0.86 24.63; 1.55 0.86 23.67; -0.01 -0.05 22.64; -0.01 1.75 21.57; 3.11 1.70 20.62; 1.55 0.85 19.93; 1.55 0.89 18.97; -0.01 21.55 17.96; 0.09 1.74 16.83; 2.80 2.19 16.06; -0.01 3.56 38.51; -0.01 3.56 37.55; 1.55 2.66 36.52; 1.55 4.46 35.48; 1.55 4.46 34.52; 3.11 3.56 33.89; 3.11 3.56 32.93; 1.55 2.66 31.89; 1.55 4.46 30.85; 1.55 4.45 29.89; 3.11 3.55 29.26; 3.11 3.56 28.30; 1.55 2.66 27.26; 1.55 4.46 26.22; 1.55 4.45 25.26; 3.11 3.54 24.62; 3.11 3.55 23.66; 1.55 2.65 22.62; 1.55 4.46 21.59; 1.56 4.47 20.63; 0.00 3.49 19.96; 0.00 3.56 19.00; 1.57 2.66 17.95; 1.47 4.50 16.92; 1.90 4.93 16.16; 1.55 6.26 38.51; 1.55 6.26 37.55; -0.01 5.36 36.52; -0.01 7.16 35.48; -0.01 7.16 34.52; 1.55 6.26 33.89; 1.55 6.26 32.93; -0.01 5.36 31.89; -0.01 7.16 30.85; -0.01 7.16 29.89; 1.55 6.25 29.27; 1.55 6.25 28.30; -0.01 5.36 27.26; -0.01 7.16 26.23; -0.01 7.16 25.27; 1.55 6.25 24.64; 1.55 6.25 23.68; -0.01 5.36 22.63; -0.01 7.16 21.61; 3.10 7.21 20.65; 1.54 6.31 20.06; 1.55 6.28 19.10; 0.00 5.38 18.10; 3.10 7.14 16.96; 2.72 6.77 16.14; -0.01 8.96 38.51; -0.01 8.96 37.55; 1.55 8.06 36.52; 1.55 9.86 35.48; 1.55 9.86 34.52; -0.01 8.96 33.90; -0.01 8.96 32.93; 1.55 8.06 31.89; 1.55 9.86 30.86; 1.55 9.86 29.89; -0.01 8.95 29.27; -0.01 8.96 28.31; 1.55 8.06 27.27; 1.55 9.86 26.24; 1.55 9.87 25.28; -0.01 8.96 24.66; -0.01 8.96 23.70; 1.55 8.06 22.66; 1.55 9.86 21.62; 1.56 9.89 20.66; 0.01 8.99 20.00; 3.11 8.95 19.04; 1.54 8.08 18.02; 1.54 9.87 16.92; 1.94 9.49 16.11; 1.55 11.66 38.51; 1.55 11.66 37.55; -0.01 10.76 36.52; -0.01 12.56 35.48; -0.01 12.56 34.52; 1.55 11.66 33.90; 1.55 11.66 32.94; -0.01 10.76 31.90; -0.01 12.56 30.86; -0.01 12.56 29.90; 1.55 11.66 29.28; 1.55 11.66 28.32; -0.01 10.76 27.28; -0.01 12.56 26.24; -0.01 12.57 25.28; 1.55 11.66 24.67; 1.55 11.66 23.71; -0.01 10.76 22.66; -0.01 12.56 21.63; 3.09 12.58 20.67; 1.52 11.64 20.04; 1.54 11.62 19.08; 3.10 10.78 18.01; 3.11 12.59 17.02; 2.77 12.36 16.13; -0.01 14.36 38.51; -0.01 14.36 37.56; 1.55 13.46 36.52; 1.55 15.26 35.48; 1.55 15.26 34.52; -0.01 14.36 33.90; -0.01 14.36 32.94; 1.55 13.46 31.90; 1.55 15.26 30.86; 1.55 15.27 29.90; -0.01 14.36 29.28; -0.01 14.36 28.32; 1.55 13.46 27.28; 1.55 15.26 26.24; 1.56 15.27 25.28; 0.00 14.36 24.68; -0.01 14.36 23.72; 1.55 13.46 22.67; 1.55 15.26 21.64; 1.58 15.27 20.68; 0.03 14.35 20.11; 0.00 14.33 19.15; 1.55 13.47 18.07; 1.55 15.26 17.09; 1.85 15.20 16.17; 1.55 17.07 38.51; 1.55 17.07 37.56; -0.01 16.16 36.53; -0.01 17.97 35.48; -0.01 17.97 34.52; 1.55 17.07 33.90; 1.55 17.07 32.94; 3.11 16.16 31.90; 3.11 17.97 30.86; 3.11 17.97 29.90; 1.55 17.07 29.28; 1.55 17.07 28.32; 3.11 16.17 27.28; 3.11 17.97 26.24; 3.11 17.97 25.28; 1.55 17.07 24.68; 1.55 17.07 23.71; 3.11 16.17 22.67; 3.11 17.97 21.63; 3.08 17.96 20.67; 1.51 17.08 20.11; 1.54 17.07 19.15; -0.01 16.15 18.10; 0.01 17.92 17.06; 2.82 18.04 16.15; -0.01 19.77 38.51; -0.01 19.77 37.55; 1.55 18.87 36.52; 1.55 20.67 35.48; 1.55 20.67 34.52; 3.11 19.77 33.90; 3.11 19.77 32.94; 1.55 18.87 31.90; 1.55 20.67 30.85; 1.55 20.67 29.89; 3.11 19.77 29.28; 3.11 19.77 28.31; 1.55 18.87 27.28; 1.55 20.67 26.23; 1.55 20.67 25.27; 3.12 19.78 24.65; 3.11 19.78 23.69; 1.55 18.87 22.66; 1.55 20.67 21.60; 1.57 20.64 20.64; 0.02 19.80 20.03; 0.00 19.81 19.07; 1.56 18.84 18.05; 1.51 20.61 16.94; 1.86 20.90 16.07; 0.78 19.75 6.15; 2.34 18.21 6.00; 2.34 18.21 8.12; 0.78 19.75 8.10; 0.77 19.75 10.19; 2.34 18.21 10.19; 2.34 18.22 12.26; 0.78 19.75 12.28; 0.77 19.75 14.25; 2.33 18.21 14.35; 0.78 16.66 6.15; 2.34 15.12 6.00; 2.34 15.12 8.12; 0.78 16.66 8.10; 0.78 16.66 10.19; 2.34 15.12 10.19; 2.33 15.12 12.26; 0.78 16.66 12.28; 0.79 16.66 14.24; 2.34 15.12 14.36; 0.78 13.58 6.15; 2.34 12.03 6.00; 2.34 12.03 8.12; 0.78 13.58 8.10; 0.77 13.58 10.19; 2.34 12.03 10.19; 2.34 12.03 12.26; 0.77 13.58 12.28; 0.76 13.58 14.25; 2.33 12.03 14.35; 0.78 10.49 6.15; 2.34 8.95 6.00; 2.34 8.95 8.12; 0.78 10.49 8.10; 0.78 10.49 10.19; 2.34 8.94 10.19; 2.34 8.95 12.27; 0.78 10.49 12.28; 0.80 10.50 14.26; 2.35 8.95 14.36; 0.78 7.40 6.15; 2.34 5.86 6.00; 2.34 5.86 8.12; 0.78 7.40 8.10; 0.78 7.40 10.20; 2.34 5.86 10.20; 2.33 5.85 12.29; 0.78 7.40 12.28; 0.77 7.43 14.26; 2.33 5.86 14.41; 0.78 4.31 6.15; 2.34 2.77 6.00; 2.34 2.77 8.12; 0.78 4.31 8.10; 0.77 4.32 10.20; 2.33 2.77 10.19; 2.34 2.77 12.27; 0.78 4.31 12.29; 0.77 4.29 14.27; 2.33 2.77 14.36; 0.78 1.22 6.15; 2.34 21.30 6.00; 2.34 21.30 8.12; 0.78 1.23 8.10; 0.78 1.23 10.19; 2.34 21.30 10.19; 2.33 21.29 12.27; 0.77 1.22 12.29; 0.77 1.21 14.27; 2.34 21.30 14.35"}, "run_times": ["structure search with the learned potential PET-MAD and D3 (270 atoms): 807 s on 16 vCPUs (AMD EPYC).", "r²SCAN+rVV10 relaxation of the stack in our DFT code (270 atoms): 700 s on 32 vCPUs (AMD EPYC).", "r²SCAN+rVV10 gating of the stack with frozen ions in our DFT code, 2 runs (270 atoms): 751 to 1,093 s each on 32 vCPUs (AMD EPYC).", "r²SCAN+rVV10 gating of the stack with relaxed ions in our DFT code (270 atoms): 2,924 s on 60 vCPUs (Intel Xeon).", "r²SCAN+rVV10 dielectric response of the bulk crystal in our DFT code (5 atoms): 28 s on 16 vCPUs (AMD EPYC)."]}